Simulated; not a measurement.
{"formula": "C8H10CuN6S2", "space_group": "P-1", "property": "effective masses", "method": {"name": "r²SCAN+rVV10 without spin–orbit coupling or phonons, as the bare bands' conductivity masses, averaged over each edge's carriers at 300 K", "program": "The DFT code and BoltzTraP2 26.3.1"}, "notes": ["A carrier's mass is the harmonic mean over directions.", "The distance to the next band is the least at one k-point, among the states within 0.1 eV of the edge.", "The moments are held in their order, which a real crystal may have lost at 300 K. Another order, even of nearly the same energy, can halve or double a heavy mass.", "Values are capped at 50 mₑ. A heavier mass is only rough, and the interpolation's noise can make it far too light.", "Coordinates of k are in the reciprocal axes of the conventional cell.", "The remaining notes are on the crystal's structure and ground state.", "Without a U, the gap in r²SCAN+rVV10 of a compound with moments on an open d shell can be several times too narrow.", "r²SCAN+rVV10 can choose the wrong magnetic order, or give one to a crystal that really has none."], "caution": "Some of these results are doubtful; see the notes after them.", "values": {"electron_mass_mₑ": "over 50", "electron_masses_by_direction_mₑ": {"at 7° from c": "over 50", "at 19° from [1−10]": "over 50", "at 19° from [110]": "over 50"}, "electron_density_of_states_mass_mₑ": 23, "effective_density_of_conduction_states_at_300_K_per_cm3": 2.7e+21, "conduction_bottom_at": "zone-boundary point k = (0, 0, 0.5)", "distance_to_the_next_conduction_band_of_its_spin_eV": 1.52, "hole_mass_mₑ": 24, "hole_masses_by_direction_mₑ": {"at 24° from b": 14, "at 18° from [11−1]": 36, "at 28° from a": 42}, "hole_density_of_states_mass_mₑ": 10, "effective_density_of_valence_states_at_300_K_per_cm3": 8.3e+20, "valence_top_at": "zone-boundary point k = (0.5, 0.5, 0)", "distance_to_the_next_valence_band_of_its_spin_eV": 0.04}, "structure": {"cell": {"a": 7.032, "b": 8.637, "c": 11.29, "alpha": 70.93, "beta": 80.98, "gamma": 63.21}, "sites": [["Cu", "2i", 0.2518, 0.4168, 0.3856], ["C", "2i", 0.0388, 0.1994, 0.7196], ["C", "2i", 0.2361, 0.6281, 0.0474], ["C", "2i", 0.2388, 0.4461, 0.104], ["C", "2i", 0.2564, 0.0987, 0.3704], ["C", "2i", 0.2537, 0.324, 0.0417], ["C", "2i", 0.2567, 0.1708, 0.1323], ["C", "2i", 0.2776, 1.0006, 0.1163], ["C", "2i", 0.3005, 0.5135, 0.6084], ["N", "2i", 0.1254, 0.6774, 0.3175], ["N", "2i", 0.2317, 0.3723, 0.227], ["N", "2i", 0.2408, 0.2047, 0.2447], ["N", "2i", 0.2449, 0.9414, 0.3987], ["N", "2i", 0.2807, 0.1697, 0.4485], ["N", "2i", 0.2923, 0.4299, 0.5471], ["H", "2i", 0.079, 0.7352, 0.0567], ["H", "2i", 0.13, 0.9842, 0.1422], ["H", "2i", 0.2262, 0.8901, 0.3353], ["H", "2i", 0.2756, 0.6484, 0.948], ["H", "2i", 0.2623, 0.3461, 0.9415], ["H", "2i", 0.2882, 0.0981, 0.5407], ["H", "2i", 0.2699, 0.8604, 0.4887], ["H", "2i", 0.309, 1.0062, 0.0177], ["H", "2i", 0.3496, 0.6423, 0.094], ["H", "2i", 0.4084, 0.882, 0.1714], ["S", "2i", 0.2533, 0.022, 0.7741], ["S", "2i", 0.3125, 0.6293, 0.6928]], "relaxed_in": "r²SCAN+rVV10", "starting_structure": "a measured one from the Crystallography Open Database"}, "ground_state": {"method": "r²SCAN+rVV10", "program": "dft", "energy_above_hull_meV_per_atom": 198, "magnetic_order": "antiferromagnetic", "kind_of_order_is_decided_in_this_method": false}, "notes_on_the_results": {"notes": ["The conduction band comes within 0.02 eV of its bottom at the zone-boundary point k = (0.5, 0.5, 0) too.", "Electrons, whose edge lies at the zone-boundary point k = (0, 0, 0.5): 300 mₑ at 7° from c, 840 at 19° from [1−10] and 11000 at 19° from [110], with a harmonic mean of 650. Their band comes within 0.02 eV of that edge at the zone-boundary point k = (0.5, 0.5, 0), where the gap counts as direct. Their density-of-states mass, with all bands and valleys, is 22.7 mₑ. At the edge's own wavevector, the next band of its spin lies 1.68 eV higher. Among the states within 0.1 eV of the edge, that vertical distance falls to about 1.52 eV.", "The gap of these bands, 1.63 eV, is well under HSE06's, 3.38, but HSE06 can overstate the gaps of such compounds, so either may be the nearer.", "The remaining notes are on the crystal's structure and ground state.", "The crystal's relaxation moved far from the starting structure.", "Its volume ends 6% smaller than in the measured structure from which it began. The calculation leaves out thermal and zero-point expansion.", "The magnetic order is undecided, since the lowest states are too close to rank with confidence.", "The gap depends on the order: in r²SCAN+rVV10 and on the same k-points, another state, with a net moment of 1.0 μB per formula unit, has a gap that is 0.08 eV narrower."], "on_the_method": {"known_error": "We have no test on magnets or on crystals of molecules or on bands as narrow as its electrons' and holes', whose masses depend strongly on the functional, and whose real carriers often hop as small polarons."}}, "run_times": {"this_property": ["r²SCAN+rVV10 single point with band energies, 5 runs (54 atoms, 80 k-points, spin-polarised): from 71 s (bands at 62 k-points) to 13 min (bands at 320 k-points) on 16 vCPUs, summing to 25 min.", "BoltzTraP2, band interpolation and Boltzmann transport (54 atoms, 14 bands, 88 irreducible k-points): 4 s on 4 vCPUs (AMD EPYC).", "Together these used 6.8 vCPU-hours."]}}